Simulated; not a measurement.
{"formula": "Mg3HgS4", "space_group": "Pmn2_1", "property": "point defect", "of": {"defect": "Li on Mg's site", "site": ["Mg", "4b", 0.2501, 0.6662, 0.0005]}, "method": {"name": "r²SCAN supercell at one k-point, searched from several starting structures in PBEsol, corrected for its size, and set against HSE06's band edges", "program": "VASP 6.6.1, with our DFT code for the band edges and the permittivity, and pydefect 0.10.1 for the correction", "known_error": "Twenty-four acceptors' levels were 0.26 eV from measured ones on average, and mostly too deep; formation energies were 0.5 eV off for Schottky and Frenkel pairs, nearly all in halides, and a like calculation of neutral oxygen vacancies was 0.8 eV off."}, "notes": ["This Li has no valence electron left to give once the defect's charge is −1, so at +1 the further holes are on the host's atoms. Only the nearest neighbours are listed, so longer bonds may be left out.", "The remaining notes are on the crystal's structure and ground state.", "The gap in r²SCAN is typically 20 to 30% too narrow, by our tests."], "caution": "Some of these results are doubtful; see the notes after them.", "values": {"stable_charges": null, "transition_levels": null, "formation_energy_with_fermi_level_at_valence_band_top_eV": null, "formation_energy_with_fermi_level_in_mid_gap_eV": null}, "structure": {"cell": {"a": 8.114, "b": 7.025, "c": 6.585}, "sites": [["Mg", "2a", 0, 0.1684, 0], ["Mg", "4b", 0.2501, 0.6662, 0.0005], ["Hg", "2a", 0, 0.8333, 0.4975], ["S", "2a", 0, 0.1791, 0.6277], ["S", "2a", 0, 0.8351, 0.1064], ["S", "4b", 0.2413, 0.3389, 0.1282]], "relaxed_in": "r²SCAN", "starting_structure": "a calculated one from the Alexandria database"}, "ground_state": {"method": "r²SCAN", "program": "our DFT code", "energy_above_hull_meV_per_atom": 29, "magnetic_order": "none"}, "notes_on_the_results": {"notes": ["Charges from +3 to −1 were calculated, in a supercell of 48 atoms whose images lie 9.6 Å apart. There, at one mean-value k-point, away from Γ, VASP relaxed 17 defect structures with PBEsol, and then, with r²SCAN, the best at each charge that the defect held. A relaxation stops, often at its first step in the second functional, once it is predicted to gain under 4 meV more in the first or 8 meV in the second, and that gain is counted. One that runs out of steps may have up to 50 meV left. The size correction (after Kumagai and Oba) uses a static permittivity of 8.0 to 8.7 by axis. Of two sites it is on the one that is lowest at a charge of −1, by 0.01 eV in PBEsol. Its other charges were started only there, and on another site its levels may differ.", "The band edges are HSE06's, by our DFT code, 3.2 eV apart. Aligned by the mean electrostatic potential, HSE06's valence-band top lies 0.41 eV below r²SCAN's, and its conduction-band bottom 0.14 eV above r²SCAN's, whose gap is 2.67 eV with the supercell's settings. These values leave out spin–orbit coupling, which hardly changes the ground state's gap. Unless it is said below, a deep level stays put while those edges move, so its depth changes by that edge's shift.", "The defect's levels aren't settled, since at a charge of +3 the whole cell rearranged. Started from the same rearrangement, the perfect supercell gains nothing that matters in PBEsol, so the rearrangement is the defect's own, and reaches too far for this cell.", "The study goes on without counting those runs of the defect, so none of the numbers below is settled. That leaves no calculated state at a charge of +3, though one there may be stable. It may lie far lower, so any formation energy below may be far too high, and any charge beyond those that were calculated is a guess. As the Fermi level rises through the gap, the defect's charge goes from +1 to 0, then −1. (+1/0) lies 0.77 eV above the valence-band top and 2.45 eV below the conduction-band bottom. (0/−1) lies 0.83 eV above the valence-band top and 2.39 eV below the conduction-band bottom: its hole traps itself on a single S (one with 1 Hg, 1 Li and 2 Mg neighbours). That comes from the closed shell's own orbital, counted from the band edge, which avoids the self-interaction that spreads such a carrier. This level moves with that edge, so HSE06's shift is no part of its depth. A missing state could only deepen the acceptor level.", "At a charge of −1, it has 4 S at 2.43 Å, where Mg had 4 S at 2.45 Å. At a charge of +1, it has 4 S at 2.30 to 2.43 Å, where Mg had 4 S at 2.45 Å, and lies 0.4 Å off the site, and 2 S atoms have moved 0.9 to 1.1 Å off their sites, and two S have formed a bond of 2.11 Å. At a charge of 0 the defect has the trapped hole. 72% of its orbital is on one S. The S's 2 bonds to Mg, of 2.42 Å, lengthen by 0.07 Å, its bond to Li, of 2.42 Å, lengthens by 0.56 Å, and its bond to Hg, of 2.52 Å, lengthens by 0.19 Å. The S moves 0.36 Å relative to those neighbours.", "Formation energy, not settled: 0.39 eV with the Fermi level in mid-gap (0.39 eV at the valence-band top and −1.23 eV at the conduction-band bottom), under the conditions of growth that favour the defect most, with chemical potentials, counted from the elements at 0 K, of −2.27 eV for Li and −3.35 eV for Mg, in equilibrium with elemental S, solid MgS from the Materials Project and solid Li₂S from the Materials Project. Where the energy is below zero, the defect would form until it had moved the Fermi level. These energies put the crystal 29 meV per atom above its competing phases of other formulas, which is within the functional's error, so it is taken as level with them, which narrows the chemical potentials' range or fixes them.", "At a charge of 0 the defect can capture an electron from the conduction-band bottom, which frees 2.39 eV. Its luminescence isn't settled, since its levels aren't, so these numbers are only for information. The atoms then move, by 6.3 amu^½ Å in mass-weighted distance, and give 0.78 eV to phonons, so the emission peaks at 1.61 eV. Of that relaxation, 0.19 eV is the correction for the cell's size, mostly for the ions' polarisation beyond it. The motion and its forces are only those within the cell. By the forces that set off that motion, the phonons' mean energy is 28 meV, and so the Huang–Rhys factor is 27. That makes the band 0.35 eV wide at half its height in the cold, and 0.50 eV at 300 K. The two states' parabolas cross 0.84 eV up, which is the classical barrier to capture without light. Any error in HSE06's gap passes into these energies.", "At a charge of +3 at least one starting structure didn't settle, or rearranged the whole cell, and is left out.", "These further numbers aren't settled. A state at a charge of +3 isn't counted, since the whole cell rearranged. If it is counted, then by r²SCAN's own states, at +3, +2, +1, 0 and −1, without the trapped one, (+3/+1) lies 0.39 eV above the valence-band top."]}, "run_times": {"this_property": ["Our DFT code, r²SCAN single point (16 atoms, 36 k-points): 15 s on 4 vCPUs (AMD EPYC).", "Our DFT code, HSE06 single point (16 atoms, 36 k-points): 96 s on 16 vCPUs (AMD EPYC).", "Our DFT code, r²SCAN single point with band energies (16 atoms, 54 k-points, bands at 4 k-points): 17 s on 4 vCPUs (AMD EPYC).", "Our DFT code, r²SCAN DFPT Γ-point phonons, permittivity and Born charges with their ground state (16 atoms, 48 k-points, further k-points of its own for the field's response): 66 s on 16 vCPUs (AMD EPYC).", "pydefect, finite-size charge corrections, 25 runs: 2 to 3 s each on 4 vCPUs, summing to 53 s.", "Its runs, timed or not, include those on the perfect crystal, and any on an element, but not those behind its hull of competing phases."]}}